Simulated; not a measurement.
{"formula": "Sr6YCr(BO3)6", "space_group": "R-3", "property": "orbital make-up of the electronic states", "method": {"name": "r²SCAN+U (U = 1 eV on Cr), with Löwdin's projections of the states", "program": "our DFT code", "known_error": "In our tests on eleven compounds of Cr to Ni, VASP's U, which acts on other orbitals than our DFT code's, gave the d states 1 to 9 points more of the valence edge, in one made the lowest empty state another band's, and moved the d states' centre up by up to 0.4 eV and the anion's p down by up to 0.6 in the five where those were compared, while another choice of orbitals often changes a share by 10 to 60% of itself."}, "notes": ["Our DFT code projects the states on free atoms' orbitals, made orthogonal by Löwdin's method, and our own script averages over energy, so counts and shares are approximate.", "A shell's centre is the mean energy of the middle 80% of its filled states, over all its element's atoms, and its marks are the means around their 10% and 90% points. Its count includes its share of the bonds, so a formally empty shell has one too.", "What a shell has below the lowest energy that is counted, as in the 2s bands of N, O and F, is left out, so its count can be short.", "Energies are from the valence-band top, and states are counted down to −12 eV. A shell may have gaps between its marks, so its centre is a mean and needn't be a level. Weight in a distant band can pull a mark far out, and the centre too.", "The U lowers the filled states of the shell that it acts on and raises the empty ones, so these figures depend on its size.", "The shares of the highest filled and the lowest empty state are means over any states that are degenerate with them. Those within 0.3 eV can differ, since a flatter band nearby can outweigh that state.", "The rest of the states lies in shells that aren't named, such as most elements' outer s, or in no orbital, as between the atoms. Most metals' empty p shells aren't projected on, so their neighbours' counts and shares take in part of that weight.", "The empty d shell of Sr is projected on for the shares, and not for the counts.", "The d shells of Sr and Y are wide enough to take in part of the neighbours' states, so their weight in the filled states can be too high.", "The remaining notes are on the crystal's structure and ground state.", "In our tests on oxides, the gap in r²SCAN with a U missed measured ones by 0.5 eV on average, and was about as often too wide as too narrow.", "r²SCAN+U can choose the wrong magnetic order, or give one to a crystal that really has none."], "caution": "The crystal's structure or ground state is in some doubt; see the notes after the results.", "structure": {"cell": {"a": 12.194, "c": 9.142}, "sites": [["Sr", "18f", 0.0426, 0.4716, 0.3049], ["Y", "3a", 0, 0, 0], ["Cr", "3b", 0, 0, 0.5], ["B", "18f", 0.0571, 0.1924, 0.2414], ["O", "18f", 0.0071, 0.2632, 0.1909], ["O", "18f", 0.0326, 0.8715, 0.1509], ["O", "18f", 0.0432, 0.157, 0.3874]], "relaxed_in": "r²SCAN+U (U = 1 eV on Cr)", "starting_structure": "a calculated one from the Materials Cloud three-dimensional crystals database, as copied in the data set Massive Atomic Diversity"}, "values": {"filled_shells": {"Y 4d": {"electrons_per_atom": 1.1, "centre_eV": -3.57, "lower_mark_eV": -5.8, "upper_mark_eV": -1.5}, "Cr 3d": {"electrons_per_atom": 4.1, "centre_eV": -1.95, "lower_mark_eV": -5.6, "upper_mark_eV": 0.0}, "B 2p": {"electrons_per_atom": 1.0, "centre_eV": -4.54, "lower_mark_eV": -5.3, "upper_mark_eV": -3.3}, "O 2p": {"electrons_per_atom": 5.1, "centre_eV": -2.83, "lower_mark_eV": -5.6, "upper_mark_eV": -0.9}}, "shares_within_0.3_eV_of_the_valence_band_top_percent": {"Cr 3d": 52, "O 2p": 42, "Sr 4d": 2, "B 2p": 1, "the rest": 3}, "shares_within_0.3_eV_of_the_conduction_band_bottom_percent": {"Cr 3d": 66, "O 2p": 19, "B 2p": 4, "Sr 4d": 1, "the rest": 10}, "shares_of_the_highest_filled_state_percent": {"Cr 3d": 51, "O 2p": 44, "Sr 4d": 2, "B 2p": 1, "the rest": 2}, "shares_of_the_lowest_empty_state_percent": {"Cr 3d": 63, "O 2p": 18, "B 2p": 5, "Sr 4d": 2, "Y 4d": 1, "the rest": 10}, "other_spins_edge_below_the_valence_band_top_eV": 0.48, "other_spins_edge_above_the_conduction_band_bottom_eV": 0.69, "top_and_bottom_have_opposite_spins": false}, "ground_state": {"method": "r²SCAN+U", "program": "our DFT code", "energy_above_hull_meV_per_atom": 0, "magnetic_order": "ferromagnetic", "kind_of_order_is_decided_in_this_method": false}, "notes_on_the_results": {"notes": ["The remaining notes are on the crystal's structure and ground state.", "The magnetic order is undecided, since the lowest states are too close to rank with confidence. The spins lie 7.7 Å or more apart and hardly couple, so they would be paramagnetic at all but the lowest temperatures."]}, "run_times": {"this_property": ["Our DFT code, r²SCAN+U single point with density of states, 2 runs (32 atoms, 4×4×4 k-mesh, 8×8×8 k-mesh for the density of states, spin-polarised): 56 s to 2.3 min each on 16 vCPUs (AMD EPYC).", "Of these, the runs added for the analysis of the shells used 36 vCPU-minutes.", "Of these, the runs added for the analysis of the band edges used 15 vCPU-minutes."]}}